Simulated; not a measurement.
{"what": "Decomposition of MoF5 in the gas", "formula": "MoF5", "about": "The first step by which one uncharged molecule falls into two, in the gas, which competes with atomic layer deposition. Routes of several steps, chains of radicals, reactions between molecules and those on surfaces weren't searched, and any of them can be far faster. The molecule is a precursor, a co-reactant or a possible by-product of a cycle that deposits a conductor, and may never have been made. Formulas show which atoms are joined, and no multiple bonds.", "method": {"program": "The DFT code, in Gaussian basis sets, with all electrons and scalar relativity (X2C), but for the values that are marked as in plane waves.", "search": "The learned potential OrbMol-v2 searched each species' shapes, conformers and spins. It also ranked the breaking of every bond outside a ring, and the usual eliminations, in which an atom or group moves through a ring of up to six to another that then leaves. It sought the saddles of up to six with low products. DFT followed the loss of each ligand from a metal, and what the potential found likeliest of the rest. Retro-ene steps, those that break two bonds of a ring, and most within one alkyl group weren't searched.", "structures": "The lowest few forms of each low spin, and the saddles, were relaxed in PBE0-D3(BJ), which also gave the harmonic vibrations. That used x2c-TZVPPall on C and H, and the energies' basis on other atoms.", "energies": "Single points on those structures, each with a search for lower electronic states, in x2c-TZVPPall (quadruple zeta from K on) with added diffuse functions, and with no counterpoise correction. Open shells are unrestricted, and so is a singlet where that lowers it. Each species has the spin that is lowest in ωB97M-V, which is the main method, and a saddle has the molecule's. ωB97M(2) is a double hybrid, which can fail badly for a partly filled d shell.", "CCSD(T)": "On restricted Hartree–Fock orbitals, in x2c-TZVPPall, plus MP2's change on going to x2c-QZVPPall with added diffuse functions. Hf to Hg instead have cc-pwCVTZ-PP and cc-pwCVQZ-PP, with core potentials. The valence is correlated, with any shells just under it. It isn't extrapolated to a complete basis.", "plane_waves": "Four functionals that are used on metals' surfaces are shown for comparison, and enter no rate. They are PAW single points on the same structures and spins, with 10 Å or more between periodic images, and cutoffs centred on 510 or 570 eV. RPBE has no dispersion, and optB88-vdW is close kin to rev-vdW-DF2, so their agreement shows little.", "thermal_terms": "An ideal gas of rigid rotors with unscaled harmonic vibrations, in one conformer. The entropy of modes under about 100 cm⁻¹ is damped by Grimme's formula. All the methods share these terms, and the spin–orbit shift.", "charges_and_bond_orders": "Intrinsic charges come from the DFT code's own form of intrinsic atomic orbitals, and bond orders are Wiberg–Mayer indices in similar orbitals.", "rates": "A channel with a saddle has transition-state theory's rate, with no tunnelling. One without is a rough ceiling, as no path was calculated: the equilibrium constant, times the rate at which its products would rejoin at every collision of hard spheres 5 Å across. That ceiling and kT/h cap every channel. A barrier to rejoining, a change of spin or the need to line up can make the real rate lower by powers of ten. Each is then slowed to 100 Pa of N2 by Lindemann and Hinshelwood's formula, with strong collisions and harmonic states. They're forward rates alone, and an error of 10 kJ/mol changes one 8-fold at 300 °C. The shared entropies' error can be tenfold too, and isn't in the spread."}, "check_against_measurements": "On 30 measured transition metals' bond enthalpies (nearly all to F, Cl or methyl, and none of them to Zr or Hf), ωB97M-V is off by a mean of 18 kJ/mol (4.8%), and passes the marks that were set beforehand. On 19 measured enthalpies of splitting dimers (halides of Li, Na, K, Al, Ga, In, Sn and Fe, and Al2Me6), ωB97M-V is off by a mean of 5 kJ/mol (3.1%), and passes the marks that were set beforehand. Its cases on iron's chlorides hadn't all given a value. Against 5 measured rates of silanes' and aluminium alkyls' eliminations at high pressure, the rates were off by a mean factor of 18.1 in ωB97M-V, 19.8 in PBE0-D3(BJ) and 86.0 in r²SCAN-D4. As free-energy barriers, in ωB97M-V, 8 differences between them of over 0.2 eV (0.68 on average) were 29% off, and 100% had the right sign. So ωB97M-V missed our pass mark (tenfold, with differences under 50% off and 85% right in sign). No transition metal's rate was checked, nor the slowing at low pressure.", "searched": {"starts_of_the_molecule": 20, "channels_ranked_by_the_learned_potential": 2, "saddles_sought": 0, "saddles_that_it_found": 0}, "doubts": ["Some of these results are doubtful; see the notes after them."], "channels": [{"reaction": "MoF5 → MoF4 + F", "how": "a ligand leaves the metal", "products_less_the_molecule": {"enthalpy_at_298_K_kJ_per_mol": {"ωB97M-V": 386.5, "PBE0-D3(BJ)": 383.2, "r²SCAN-D4": 424.3, "ωB97M(2)": 395.7, "CCSD(T)": 384.4}, "agreement": "They agree on its sign, and span 41 kJ/mol, or 11% of ωB97M-V's.", "the_same_in_plane_waves": {"rev-vdW-DF2": 463.8, "r²SCAN+rVV10": 430.8, "optB88-vdW": 455.6, "RPBE": 408.1}, "spin–orbit_shift_within_those_kJ_per_mol (self-consistent two-component PBE0's)": -1.0, "PBE0-D3(BJ)_entropy_at_298_K_and_1_bar_J_per_mol_K": 138}, "ceiling_on_the_forward_rate_at_300_°C": {"log10_per_s_in_100_Pa_of_N2": {"ωB97M-V": -18.1, "PBE0-D3(BJ)": -17.8, "r²SCAN-D4": -21.5, "ωB97M(2)": -18.9, "CCSD(T)": -17.9}, "in_ωB97M-V": {"at_high_pressure": {"log10_per_s": -18.1, "Arrhenius_energy_kJ_per_mol": 384, "log10_of_the_prefactor_per_s": 16.9}, "log10_of_the_share_of_10_Pa_of_this_reactant_that_this_step_alone_would_split_at_equilibrium": -12.0}}}], "oligomers": {"Mo2F10 → 2 MoF5": {"enthalpy_at_298_K_kJ_per_mol": {"ωB97M-V": 119.3, "PBE0-D3(BJ)": 100.1, "r²SCAN-D4": 115.9, "ωB97M(2)": 128.0, "CCSD(T)": 134.3}, "agreement": "They agree on its sign, and span 34 kJ/mol, or 29% of ωB97M-V's.", "the_same_in_plane_waves": {"rev-vdW-DF2": 95.9, "r²SCAN+rVV10": 123.7, "optB88-vdW": 104.9, "RPBE": 35.9}, "spin–orbit_shift_within_those_kJ_per_mol (self-consistent two-component PBE0's)": -1.2, "PBE0-D3(BJ)_entropy_at_298_K_and_1_bar_J_per_mol_K": 208}, "Mo3F15 → 3 MoF5": {"enthalpy_at_298_K_kJ_per_mol": {"ωB97M-V": 243.9, "PBE0-D3(BJ)": 219.9, "r²SCAN-D4": 235.9, "ωB97M(2)": 254.1}, "agreement": "They agree on its sign, and span 34 kJ/mol, or 14% of ωB97M-V's.", "the_same_in_plane_waves": {"rev-vdW-DF2": 201.7, "r²SCAN+rVV10": 248.0, "optB88-vdW": 219.1, "RPBE": 99.5}, "spin–orbit_shift_within_those_kJ_per_mol (self-consistent two-component PBE0's)": -1.9, "PBE0-D3(BJ)_entropy_at_298_K_and_1_bar_J_per_mol_K": 392}, "log10_of_the_share_of_formula_units_that_are_single_in_10_Pa": {"100 °C": {"ωB97M-V": -2.3, "PBE0-D3(BJ)": -1.2, "r²SCAN-D4": -1.9, "ωB97M(2)": -2.8}, "200 °C": {"ωB97M-V": 0.0, "PBE0-D3(BJ)": 0.0, "r²SCAN-D4": 0.0, "ωB97M(2)": -0.2}, "300 °C": {"ωB97M-V": 0.0, "PBE0-D3(BJ)": 0.0, "r²SCAN-D4": 0.0, "ωB97M(2)": 0.0}, "400 °C": {"ωB97M-V": 0.0, "PBE0-D3(BJ)": 0.0, "r²SCAN-D4": 0.0, "ωB97M(2)": 0.0}}}, "these_channels_together": {"conditions": "10 Pa of the vapour in 100 Pa of N2. In ωB97M-V at 300 °C the fastest is MoF5 → MoF4 + F, which has only a ceiling. Each channel is weighted by the share of the formula units that are in its reactant.", "fastest_of_them_at_300_°C": "the same in every method", "log10_of_the_ceiling_on_the_forward_rate_per_s": {"100 °C": {"ωB97M-V": -39.2, "PBE0-D3(BJ)": -37.6, "r²SCAN-D4": -44.1, "ωB97M(2)": -40.9, "CCSD(T)": -38.9}, "200 °C": {"ωB97M-V": -25.5, "PBE0-D3(BJ)": -25.1, "r²SCAN-D4": -29.7, "ωB97M(2)": -26.7, "CCSD(T)": -25.3}, "300 °C": {"ωB97M-V": -18.1, "PBE0-D3(BJ)": -17.8, "r²SCAN-D4": -21.5, "ωB97M(2)": -18.9, "CCSD(T)": -17.9}, "400 °C": {"ωB97M-V": -12.9, "PBE0-D3(BJ)": -12.7, "r²SCAN-D4": -15.8, "ωB97M(2)": -13.6, "CCSD(T)": -12.8}}, "spread_across_methods_in_powers_of_ten": {"100 °C": 6.5, "200 °C": 4.5, "300 °C": 3.7, "400 °C": 3.2}, "°C_at_which_the_ceiling_on_the_forward_rate_reaches_0.01_per_s": {"ωB97M-V": "over 800", "PBE0-D3(BJ)": "over 800", "r²SCAN-D4": "over 800", "ωB97M(2)": "over 800", "CCSD(T)": "over 800"}, "°C_at_which_MoF5 → MoF4 + F_alone_would_split_1%_of_10_Pa_of_its_reactant_at_equilibrium": {"ωB97M-V": "over 800", "PBE0-D3(BJ)": "over 800", "r²SCAN-D4": "over 800", "ωB97M(2)": "over 800", "CCSD(T)": "over 800"}}, "species": [{"species": "MoF5", "spin_in_ωB97M-V": "doublet", "spins_relaxed_in_DFT": ["doublet"], "in_PBE0-D3(BJ)": {"ligands": [{"ligand": "F", "count": 1, "distances_Å": {"Mo–F": [1.789]}, "summed_bond_order": 0.9, "intrinsic_charge_e": -0.38}, {"ligand": "F", "count": 2, "distances_Å": {"Mo–F": [1.863]}, "summed_bond_order": 0.75, "intrinsic_charge_e": -0.48}, {"ligand": "F", "count": 2, "distances_Å": {"Mo–F": [1.809]}, "summed_bond_order": 0.88, "intrinsic_charge_e": -0.41}], "centre's_charge_e": {"intrinsic": 2.16, "Bader": 2.9}, "dipole_moment_D": 0.73, "highest_filled_level_eV": -8.03, "orbital_gap_eV": 3.21, "zero_point_energy_kJ_per_mol": 29.0, "entropy_at_298_K_J_per_mol_K": 363, "atoms_Å": "Mo 0.000 0.000 0.000; F 1.632 0.148 0.717; F -0.722 1.066 1.347; F -1.184 -1.302 0.418; F -0.678 1.133 -1.237; F 0.667 -1.071 -1.371"}}, {"species": "Mo2F10", "spin_in_ωB97M-V": "triplet", "spins_relaxed_in_DFT": ["singlet", "triplet"], "other_low_spins'_electronic_energies_over_it_kJ_per_mol": {"broken-symmetry singlet": {"ωB97M-V": 0.5, "PBE0-D3(BJ)": 0.4, "r²SCAN-D4": 0.5, "ωB97M(2)": 0.4}}, "in_PBE0-D3(BJ)": {"ligands": [{"ligand": "F", "count": 4, "distances_Å": {"Mo–F": [1.802]}, "summed_bond_order": 0.89, "intrinsic_charge_e": -0.38}, {"ligand": "F", "count": 4, "distances_Å": {"Mo–F": [1.825]}, "summed_bond_order": 0.86, "intrinsic_charge_e": -0.41}, {"ligand": "F, bridging", "count": 2, "distances_Å": {"Mo–F": [2.083, 2.083]}, "summed_bond_order": 0.66, "intrinsic_charge_e": -0.55}], "distances_from_the_first_centre_to_the_others_Å": [3.303], "first_centre's_charge_e": {"intrinsic": 2.14, "Bader": 2.94}, "atoms_Å": "Mo 0.000 0.000 0.000; F 0.752 0.106 -1.634; F -0.191 -1.815 0.000; F -1.752 0.417 -1.046; F 1.573 -0.096 0.921; F -1.038 0.292 1.444; Mo -1.801 2.494 -1.203; F -0.764 2.201 -2.648; F -2.554 2.389 0.431; F -0.049 2.077 -0.157; F -3.375 2.591 -2.124; F -1.609 4.309 -1.202"}}, {"species": "Mo3F15", "spin_in_ωB97M-V": "broken-symmetry doublet", "spins_relaxed_in_DFT": ["doublet", "quartet"], "other_low_spins'_electronic_energies_over_it_kJ_per_mol": {"quartet": {"ωB97M-V": 1.2, "PBE0-D3(BJ)": 1.6, "r²SCAN-D4": 2.6, "ωB97M(2)": 1.3}}, "in_PBE0-D3(BJ)": {"ligands": [{"ligand": "F", "count": 6, "distances_Å": {"Mo–F": [1.824]}, "summed_bond_order": 0.86, "intrinsic_charge_e": -0.42}, {"ligand": "F, bridging", "count": 3, "distances_Å": {"Mo–F": [2.061, 2.061]}, "summed_bond_order": 0.66, "intrinsic_charge_e": -0.56}, {"ligand": "F", "count": 6, "distances_Å": {"Mo–F": [1.802]}, "summed_bond_order": 0.89, "intrinsic_charge_e": -0.38}], "distances_from_the_first_centre_to_the_others_Å": [3.96, 3.974], "first_centre's_charge_e": {"intrinsic": 2.15, "Bader": 2.96}, "atoms_Å": "Mo 0.000 0.000 0.000; F -0.493 0.627 -1.640; F 0.547 -0.709 1.856; F 1.753 -0.119 -0.487; F -0.437 -1.727 -0.271; F 0.097 1.592 0.839; Mo -0.037 -1.260 3.753; F 1.710 -1.645 4.105; F -2.001 -0.818 3.326; F -0.454 -2.804 2.923; F 0.051 0.516 4.042; F -0.562 -1.746 5.431; Mo -3.426 -0.138 2.008; F -2.837 1.471 2.566; F -1.971 0.123 0.579; F -4.687 -0.384 3.303; F -3.362 -1.843 1.425; F -4.660 0.470 0.811"}}, {"species": "MoF4", "spin_in_ωB97M-V": "triplet", "spins_relaxed_in_DFT": ["singlet", "triplet"], "other_low_spins'_electronic_energies_over_it_kJ_per_mol": {"broken-symmetry singlet": {"ωB97M-V": 34.7, "PBE0-D3(BJ)": 40.0, "r²SCAN-D4": 45.6, "ωB97M(2)": 36.7}}, "in_PBE0-D3(BJ)": {"ligands": [{"ligand": "F", "count": 4, "distances_Å": {"Mo–F": [1.848]}, "summed_bond_order": 0.82, "intrinsic_charge_e": -0.48}], "centre's_charge_e": {"intrinsic": 1.93, "Bader": 2.48}, "atoms_Å": "Mo 0.000 0.000 0.000; F -1.280 0.960 0.925; F -0.492 -1.780 -0.062; F 1.627 0.160 0.861; F 0.145 0.659 -1.720"}}, {"species": "F", "spin_in_ωB97M-V": "doublet"}], "relaxed_again_in_plane_waves": {"method": "From the same search, relaxed in rev-vdW-DF2 with the spin held, and with vibrations by finite differences. Its entropy is harmonic, at 1 bar, with softer modes raised to 50 cm⁻¹.", "species": [{"species": "MoF5", "in_rev-vdW-DF2": {"spin": "doublet", "entropy_at_298_K_J_per_mol_K": 371, "wavenumbers_cm⁻¹_(imaginary_as_negative)": "70 90 199 201 208 225 269 609 639 672 697 742"}}, {"species": "Mo2F10", "in_rev-vdW-DF2": {"spin": "triplet", "entropy_at_298_K_J_per_mol_K": 544, "wavenumbers_cm⁻¹_(imaginary_as_negative)": "20 77 79 83 85 132 145 146 174 181 188 194 223 223 225 270 272 286 342 413 418 432 676 677 680 693 695 706 714 740"}, "other_low_spins'_electronic_energies_over_it_kJ_per_mol": {"singlet": {"rev-vdW-DF2": 0.0, "r²SCAN+rVV10": 0.8, "optB88-vdW": 0.0, "RPBE": -0.1}}}, {"species": "Mo3F15", "in_rev-vdW-DF2": {"spin": "doublet", "entropy_at_298_K_J_per_mol_K": 721, "wavenumbers_cm⁻¹_(imaginary_as_negative)": "-10 9 18 68 72 72 89 97 105 107 109 126 160 162 168 172 173 191 192 192 194 204 206 210 238 240 254 278 282 290 292 300 312 457 494 496 677 678 680 681 688 692 696 697 710 710 716 739", "unsettled_with_a_force_of_eV_per_Å": 0.127}, "other_low_spins'_electronic_energies_over_it_kJ_per_mol": {"quartet": {"rev-vdW-DF2": 5.1, "r²SCAN+rVV10": 2.1, "optB88-vdW": 4.8, "RPBE": 3.6}}}]}, "notes_on_the_results": {"doubts": ["The splitting of Mo2F10 or Mo3F15 isn't counted as decomposition. In ωB97M-V, 0.483% of the formula units in 10 Pa are single MoF5 at 100 °C, and 100% at 400 °C. The total lacks their reactions with each other, and the oligomers' own channels.", "In ωB97M-V the broken-symmetry singlet of Mo2F10 is only 0 kJ/mol higher, which is too little to be sure of its spin.", "In ωB97M-V, Mo3F15 is a mixture of spins (⟨S²⟩ is 1.75, against 0.75 for a pure doublet), and its energy isn't corrected for that.", "In ωB97M-V the quartet of Mo3F15 is only 1 kJ/mol higher, which is too little to be sure of its spin."]}, "run_times": ["search over shapes, conformers and spins, with the learned potential OrbMol-v2, 4 runs (5 to 18 atoms): 31 to 287 s each on 4 vCPUs (AMD EPYC).", "rev-vdW-DF2 relaxations and vibrations in plane waves, in the DFT code, 2 runs (6 to 12 atoms): 1,672 to 5,593 s each on 8 vCPUs (AMD EPYC).", "single points in four functionals in plane waves, in the DFT code, 7 runs (1 to 12 atoms): 52 to 241 s each on 8 vCPUs (AMD EPYC).", "rev-vdW-DF2 relaxations and vibrations in plane waves, in the DFT code (18 atoms): 3,341 s on 16 vCPUs (AMD EPYC).", "single points in four functionals in plane waves, in the DFT code, 4 runs (18 atoms): 177 to 255 s each on 16 vCPUs (AMD EPYC).", "PBE0-D3(BJ) relaxations and vibrations, in the DFT code, 3 runs (1 to 6 atoms): 5 to 1,427 s each on 4 vCPUs (AMD EPYC).", "single points in four functionals, with PBE0's charges and bond orders, in the DFT code, 4 runs (1 to 6 atoms): 7 to 104 s each on 4 vCPUs (AMD EPYC).", "survey of the ways to fall apart, with the learned potential OrbMol-v2 (6 atoms): 21 s on 4 vCPUs (AMD EPYC).", "PBE0 single points without and with spin–orbit coupling, in the DFT code, 3 runs (2 to 6 atoms): 4 to 51 s each on 4 vCPUs (AMD EPYC).", "CCSD(T) in a triple-zeta basis, and MP2 in a quadruple-zeta one, in the DFT code, 2 runs (5 to 6 atoms): 145 to 485 s each on 8 vCPUs (AMD EPYC).", "PBE0-D3(BJ) relaxations and vibrations, in the DFT code, 2 runs (12 to 18 atoms): 2,370 to 2,435 s each on 16 vCPUs (AMD EPYC).", "single points in four functionals, with PBE0's charges and bond orders, in the DFT code, 2 runs (12 atoms): 366 to 429 s each on 8 vCPUs (AMD EPYC).", "PBE0 single points without and with spin–orbit coupling, in the DFT code (12 atoms): 167 s on 8 vCPUs (AMD EPYC).", "CCSD(T) in a triple-zeta basis, and MP2 in a quadruple-zeta one, in the DFT code (12 atoms): 106 s on one H200.", "single points in four functionals, with PBE0's charges and bond orders, in the DFT code, 2 runs (18 atoms): 463 to 582 s each on 16 vCPUs (AMD EPYC).", "PBE0 single points without and with spin–orbit coupling, in the DFT code (18 atoms): 345 s on 16 vCPUs (AMD EPYC).", "CCSD(T) in a triple-zeta basis, and MP2 in a quadruple-zeta one, in the DFT code (1 atoms): 4 s on 4 vCPUs (AMD EPYC)."]}